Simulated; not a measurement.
{"formula": "Mn2SnS4", "space_group": "Fd-3m", "property": "band gap", "method": {"name": "HSE06, without phonons or spin–orbit coupling", "program": "dft", "known_error": "In our tests on eight chalcogenides of divalent manganese, HSE06 missed the measured gap by 0.3 eV on average, and was about 1 eV too narrow in the one oxide."}, "notes": ["Whether the gap is direct is judged in the zone of the magnetic cell, which is twice as large as the crystal's primitive cell and folds its bands.", "HSE06 can hold up moments and open a false gap in a compound that is really a metal, as many with one d electron or a mixed valence are.", "HSE06 with spin–orbit coupling isn't set up here for magnets.", "Spin–orbit coupling, which is left out, may change this gap.", "The remaining notes are on the crystal's structure and ground state.", "r²SCAN can give a metal moments that are too large, or that the real one lacks, and can choose the wrong order."], "caution": "The crystal's structure or ground state is in some doubt; see the notes after the results.", "values": {"band_gap_eV": 0.59, "gap_type": "direct", "least_direct_gap_eV": 0.59, "band_gap_with_spin_orbit_eV": null}, "structure": {"origin_choice": 2, "cell": {"a": 10.566}, "sites": [["Mn", "16c", 0, 0, 0], ["Sn", "8b", 0.375, 0.375, 0.375], ["S", "32e", 0.2415, 0.2415, 0.2415]], "relaxed_in": "r²SCAN", "starting_structure": "a calculated one from the Alexandria database"}, "ground_state": {"method": "r²SCAN", "program": "dft", "energy_above_hull_meV_per_atom": 51, "band_gap_eV": 0.0, "band_gap_with_spin_orbit_eV": 0.0, "magnetic_order": "antiferromagnetic"}, "notes_on_the_results": {"notes": ["The structure was relaxed as a metal's, since r²SCAN leaves it no gap.", "The remaining notes are on the crystal's structure and ground state.", "Another structure of this formula, one from the Materials Project in space group Cmmm, lies 31 meV per atom below the crystal.", "The ground state's bands, in r²SCAN, touch or overlap only slightly, and that functional can close a real gap."]}, "run_times": {"this_property": ["HSE06 single point with band energies, 3 runs (28 atoms, 32 k-points, bands at 3 k-points, spin-polarised): 1.9 to 2.9 min each on 32 vCPUs, summing to 6.9 min.", "PBEsol+U single point, 2 runs (28 atoms, 4 k-points, spin-polarised): 8 to 10 s each on 4 vCPUs (Intel Xeon).", "PBEsol+U search for the lowest filling of the orbitals (28 atoms, 4 k-points, spin-polarised, light settings): 23 s on 4 vCPUs (Intel Xeon).", "Together these used 3.7 vCPU-hours."]}}